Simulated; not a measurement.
{"formula": "BaNdZn3GaO7", "space_group": "P6_3mc", "property": "band gap under pressure", "method": {"name": "r²SCAN, from cells of slightly less and more volume with the shape and atoms relaxed, at 0 K", "program": "our DFT code", "known_error": "In our tests of r²SCAN on nine mostly stiff crystals without moments, the gap's dE/d ln V was on average 1.0 eV from the measured one and its dE/dP 7 meV per GPa, though a soft crystal's error per GPa can be many times that; none of those tests used our PAW files with 4f in the core."}, "notes": ["With 4f held in the core, the band edges are those of the other electrons, and the real crystal may have a 4f level between them.", "The remaining notes are on the crystal's structure and ground state.", "Nd is calculated as trivalent, with its 4f electrons held in the core, so their moment and levels are left out. Its PAW file is pslibrary's, regenerated with an added f projector that was set by agreement with VASP.", "The gap in r²SCAN is usually too narrow, but the 4f levels that are left out, above all Pr's and Tb's, can really lie inside a wide gap, and make the real one narrower still."], "values": {"gap_slope_with_pressure_meV_per_GPa": 22.7, "gap_slope_with_log_volume_eV": -2.79, "least_direct_gap_slope_with_log_volume_eV": -2.79, "hydrostatic_bulk_modulus_GPa": 123}, "structure": {"cell": {"a": 6.419, "c": 10.514}, "sites": [["Ba", "2b", "1/3", "2/3", 0], ["Nd", "2b", "1/3", "2/3", 0.3438], ["Zn", "6c", 0.1692, 0.8308, 0.6562], ["Ga", "2a", 0, 0, 0.4068], ["O", "2a", 0, 0, 0.2282], ["O", "6c", 0.1549, 0.8451, 0.4673], ["O", "6c", 0.4945, 0.5055, 0.199]], "relaxed_in": "r²SCAN", "starting_structure": "a calculated one from the Open Quantum Materials Database"}, "ground_state": {"method": "r²SCAN", "program": "our DFT code", "energy_above_hull_meV_per_atom": 5, "band_gap_eV": 2.77, "magnetic_order_without_4f_moments": "none"}, "notes_on_the_results": {"notes": ["With 2% less and more volume (steps of 0.02 in ln V), and the shape and atoms relaxed, the pressure changes by +2.57 and −2.35 GPa, which is a bulk modulus of 123 GPa. Each 1% of volume changes a by 0.28% and c by 0.43%.", "The r²SCAN gap changes by +56 meV when squeezed and by −55 meV when stretched, so dE/d ln V is −2.79 eV and dE/dP is 22.7 meV per GPa.", "The gap stays direct, so the least direct gap has nearly the same slope."]}, "run_times": {"this_property": ["Our DFT code, r²SCAN relaxation in a fixed cell, 5 runs (26 atoms, 144 k-points): from 23 s (2 steps) to 37 s (6 steps) on 16 vCPUs (AMD EPYC), summing to 2.4 min.", "Our DFT code, r²SCAN single point with band energies, 3 runs (26 atoms, 48 k-points, bands at 34 k-points): 15 to 17 s each on 16 vCPUs (AMD EPYC), summing to 47 s.", "Together these used 51 vCPU-minutes."]}}